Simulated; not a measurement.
{"formula": "CaCo5Si3", "space_group": "Cmcm", "property": "Bader charges", "method": {"name": "r²SCAN, with Bader's analysis of the density", "program": "our DFT code", "known_error": "In our tests on over 100 crystals, our DFT code's and VASP's mean charges of an element differed by 0.01 e in the median, and by about 0.3 e at most, in perchlorates, where our DFT code's match a calculation with all the electrons."}, "notes": ["Sites are numbered by element in the order of the structure's list, and are given only where an element's atoms differ by 0.05 e or more.", "A Bader charge is not an oxidation state: in a salt it's usually smaller, and in an alloy it also counts how the atoms share the space.", "Our own script averages the atoms' charges, and gives any maximum of the density on a bond between two like atoms of a non-metal or metalloid to those atoms.", "Electrons between the atoms, as in an electride, count as an atom's unless the density has a maximum there.", "The remaining notes are on the crystal's structure and ground state.", "r²SCAN puts the magnetic metals Cr, Fe and Co too low in energy beside many of their compounds, so one that has been made can seem unstable, most of all where that element is among its competing phases.", "r²SCAN can give a metal moments that are too large, or that the real one lacks, and can choose the wrong order."], "structure": {"cell": {"a": 3.826, "b": 12.139, "c": 10.616}, "sites": [["Ca", "4c", 0, 0.1908, 0.25], ["Co", "4a", 0, 0, 0], ["Co", "8f", 0, 0.1867, 0.5581], ["Co", "8f", 0, 0.4627, 0.1398], ["Si", "4c", 0, 0.9026, 0.25], ["Si", "8f", 0, 0.3667, 0.5426]], "relaxed_in": "r²SCAN", "starting_structure": "a calculated one from the Alexandria database"}, "values": {"mean_charges_e": {"Ca": 1.42, "Co": -0.33, "Si": 0.08}, "charges_of_unlike_sites_e": {"Co1": 0.21, "Co2": -0.56, "Co3": -0.37}, "mean_basin_volumes_Å3": {"Ca": 13.1, "Co": 13.2, "Si": 14.8}}, "ground_state": {"method": "r²SCAN", "program": "our DFT code", "energy_above_hull_meV_per_atom": 56, "magnetic_order": "ferromagnetic"}, "run_times": {"this_property": ["Our DFT code, r²SCAN single point with Bader charges (18 atoms, 432 k-points, spin-polarised): 1.8 min on 16 vCPUs (Intel Xeon)."]}}